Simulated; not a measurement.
{"material": "amorphous SiO₂/largely crystalline HfO₂ with an oxide layer of 75% Zr and 25% Hg", "family": "dipole layers between amorphous silica and largely crystalline hafnia", "design": {"dopant": "Zr", "codopant": "Hg", "share": 25}, "added_cations_1e14_per_cm2": {"Hg": 1.81, "Zr": 5.44}, "method": "Learned potentials made this structure. NEP89 quenched the two films, and PET-MAD relaxed them, and then, with every mass set to 25 u, melted the middle of the stack at 5000 K, held it at 3200 K for 4.5 ps, cooled it to 1400 K in 9 ps and then to 100 K, and relaxed it. r²SCAN at 500 eV (PAW, Γ point, dipole correction) then relaxed it for up to 12 steps, towards 0.12 eV/Å. Atoms tagged 0 stayed where the potentials put them, and those tagged 2 moved as one body. The undoped stacks' and crystalline oxides' values were calculated beforehand in the DFT code, with the same PAW files. A threshold shift is the vacuum step of a blank, which is the same stack with a layer of HfO₂, less this stack's.", "check_against_measurements": "This method missed its check: for six elements, differences between mean shifts were 0.32 V off, where 0.25 was allowed and predicting no change gives 0.44. That supports a large change's direction, and not its size. The other quantities are unchecked. No measured shift was compared for Hg. No measured shift was compared for Zr.", "limits": "There is no silicon channel, gate metal or fixed charge, and the layer was put at the interface by hand. The potentials have no explicit long-range electrostatics. PET-MAD's energies favour large dipoles more than r²SCAN's do, so it probably exaggerates differences between layers. The slab's free faces can set its gap. The melt's height is fixed by an assumed volume for each oxide, which the added thickness mostly repeats.", "note": "This is one small glass. Its step scatters from glass to glass by 0.6 to 1.2 V, depending on the layer, so only the mean of many is a prediction. A state's shares are as the DFT code divides it among the atoms, and another division would give other shares.", "zero_of_the_shifts": "The blank only adds HfO₂ to HfO₂, which should shift nothing, yet its vacuum step lies 0.26 ± 0.05 V from that of the stack with no layer, for an unknown cause. So the zero of these shifts is unsure by about that much, and those from the blank were mostly more negative than the measured ones.", "threshold_shift_of_all_cells_V": {"mean": -0.465, "standard_error": 0.078, "cells": 104, "mean_from_the_stack_with_no_layer": -0.166}, "r2SCAN": {"vacuum_step_hafnia_less_silica_eV": -0.249, "slab_gap_eV": 2.841, "highest_filled_state_shares": {"O": 0.94, "Si": 0.0, "Hf": 0.06, "Zr": 0.0, "Hg": 0.0}, "lowest_empty_state_shares": {"O": 0.5, "Si": 0.08, "Hf": 0.01, "Zr": 0.01, "Hg": 0.4}, "threshold_shift_V": -1.441, "largest_force_left_eV_per_angstrom": 0.558, "dopants": {"Hg": {"effective_coordination_number": 2.02, "oxygen_bond_angstrom": 1.98, "share_of_its_oxygens_on_Si": 1.0, "share_of_its_oxygens_on_Hf": 0.0}, "Zr": {"effective_coordination_number": 4.93, "oxygen_bond_angstrom": 2.049, "share_of_its_oxygens_on_Si": 0.31, "share_of_its_oxygens_on_Hf": 0.58}}, "Si_O_Si_bridges": 41, "oxygens_on_one_Si": 14, "O_O_bonds": 0}, "structure_from_the_learned_potentials": {"cell_angstrom": [10.5, 10.5, 29.0], "elements": "O O O O O O O O O Si O O Si Si O Si Si Si O O O O O O O Si O O O O O Si O O O O O O O O O O Si Si Si O Si O O O Si O O O Si Si O O Si Si Si O Si O Si Si O O Si O Si Si O Hf O O O O O O O Hf Hf O O O Hf Hf O Hf O O O Hf Hf O Hf O O O Hf O O O O O O Hf O O O O Hf O O Hf O Hf Hf O O O O Hf O Hf O O O O O Hf O Hf Hf O Hf Hf O Hf O Hf O O O O O O O Zr Zr Zr O Hg Zr O Zr O O O Hg O O O Zr O", "tags": "1001000100101011101011011101100011011110001100100000001011101111101100002221211212211121211222111111121212112122211111221221121112222212212221221111111111111111111111", "positions_angstrom": [[9.539, 7.742, 17.576], [7.977, 2.748, 6.81], [0.426, 9.484, 7.392], [3.376, 9.83, 12.718], [2.584, 2.646, 5.682], [4.185, 0.449, 6.143], [9.515, 9.741, 5.205], [1.643, 5.859, 9.875], [2.039, 4.202, 7.708], [7.746, 1.691, 8.005], [10.376, 7.377, 11.522], [6.371, 1.012, 7.548], [2.721, 1.085, 9.385], [0.568, 9.525, 5.766], [5.454, 2.68, 12.675], [5.317, 5.193, 9.608], [1.39, 6.669, 11.265], [9.56, 9.828, 8.18], [6.697, 10.169, 10.271], [1.297, 8.131, 5.268], [8.405, 6.039, 10.163], [4.373, 0.91, 9.48], [8.597, 4.931, 5.568], [4.37, 5.162, 13.243], [7.75, 2.261, 9.502], [8.173, 7.508, 16.753], [0.085, 3.268, 6.18], [7.529, 5.593, 12.587], [5.86, 6.448, 10.52], [8.351, 9.051, 7.424], [9.152, 0.88, 8.01], [5.559, 10.349, 6.801], [2.849, 3.328, 12.439], [7.795, 8.082, 11.393], [2.138, 6.81, 7.444], [2.133, 2.351, 10.175], [9.738, 9.11, 9.617], [0.406, 3.889, 11.365], [1.799, 5.894, 12.63], [9.245, 4.48, 8.152], [2.243, 1.184, 7.834], [7.773, 6.522, 7.519], [7.275, 6.494, 11.28], [3.047, 9.342, 11.233], [9.147, 3.828, 6.644], [1.614, 5.299, 5.385], [4.374, 3.798, 12.277], [8.038, 7.598, 5.182], [1.598, 0.23, 5.432], [6.657, 4.666, 8.779], [1.607, 3.85, 6.19], [4.051, 5.562, 8.702], [10.165, 6.702, 6.548], [6.602, 9.758, 5.661], [7.302, 9.74, 11.744], [1.216, 6.734, 6.109], [9.571, 0.386, 14.869], [4.47, 8.994, 10.518], [5.224, 9.991, 9.524], [2.69, 1.112, 6.265], [2.928, 5.845, 13.82], [2.308, 7.947, 11.223], [9.448, 8.623, 11.094], [2.184, 10.297, 10.23], [1.533, 2.77, 11.637], [8.066, 5.465, 8.7], [4.715, 4.164, 10.708], [8.939, 9.986, 11.881], [8.619, 6.443, 6.146], [5.19, 9.317, 8.033], [2.451, 5.576, 8.456], [8.099, 9.102, 5.812], [5.566, 3.909, 22.0], [4.096, 7.41, 23.387], [2.801, 2.163, 23.762], [5.88, 7.483, 13.376], [5.243, 9.16, 23.813], [7.101, 7.396, 18.065], [8.01, 6.118, 15.907], [8.096, 3.911, 21.81], [4.286, 5.723, 19.864], [6.683, 5.66, 22.291], [1.432, 2.163, 22.288], [9.525, 9.118, 19.744], [1.699, 2.236, 20.172], [4.606, 9.157, 15.786], [1.433, 9.162, 22.285], [8.376, 3.879, 19.56], [10.494, 2.16, 23.814], [3.167, 0.493, 19.727], [6.944, 4.116, 17.976], [2.802, 9.164, 23.76], [2.8, 5.666, 23.761], [4.096, 0.41, 23.39], [0.511, 2.147, 18.407], [4.217, 2.283, 19.72], [3.004, 4.042, 19.731], [4.355, 4.096, 18.017], [1.718, 0.451, 18.346], [1.681, 9.06, 20.081], [3.148, 7.906, 16.381], [2.846, 7.412, 21.803], [1.932, 7.384, 18.051], [5.241, 5.659, 23.813], [7.336, 1.942, 16.448], [8.05, 5.662, 23.767], [9.557, 2.092, 19.868], [5.543, 2.254, 18.082], [0.316, 3.912, 22.001], [7.182, 10.48, 18.132], [0.317, 7.412, 22.0], [10.494, 9.161, 23.813], [9.347, 7.411, 23.393], [9.724, 0.418, 17.789], [4.469, 2.251, 16.351], [5.605, 5.733, 18.344], [9.493, 3.479, 17.763], [3.01, 7.371, 19.755], [4.095, 3.909, 23.391], [8.096, 0.411, 21.808], [6.958, 9.111, 20.213], [8.052, 2.163, 23.768], [8.098, 7.41, 21.809], [4.838, 9.043, 13.853], [6.913, 5.716, 20.078], [6.684, 2.162, 22.293], [4.454, 7.6, 18.118], [6.983, 2.137, 19.903], [3.265, 7.351, 14.347], [2.846, 0.412, 21.804], [5.568, 0.412, 22.001], [9.349, 0.41, 23.391], [0.317, 0.411, 21.997], [1.431, 5.663, 22.287], [5.649, 9.188, 18.672], [5.243, 2.16, 23.817], [6.684, 9.161, 22.29], [8.421, 0.356, 19.704], [5.57, 7.41, 22.0], [9.346, 3.911, 23.394], [8.052, 9.164, 23.766], [8.497, 7.292, 19.737], [2.844, 3.912, 21.806], [10.493, 5.662, 23.815], [6.398, 10.108, 12.965], [1.84, 3.706, 18.089], [2.49, 4.955, 15.08], [6.778, 4.077, 14.769], [7.709, 8.772, 15.874], [0.296, 1.802, 14.497], [6.241, 5.916, 14.658], [8.282, 0.186, 16.36], [1.432, 2.17, 16.069], [9.259, 4.412, 12.395], [0.689, 9.089, 18.183], [9.425, 5.598, 19.682], [8.185, 3.765, 16.127], [9.582, 3.357, 14.664], [1.807, 5.673, 20.237], [4.212, 9.184, 20.08], [6.625, 2.372, 11.093], [1.67, 9.14, 16.34], [0.953, 1.629, 12.613], [4.658, 0.364, 18.25], [2.986, 3.473, 16.408], [5.12, 6.044, 16.25]]}, "structure_after_r2SCAN": {"cell_angstrom": [10.5, 10.5, 29.0], "elements": "O O O O O O O O O Si O O Si Si O Si Si Si O O O O O O O Si O O O O O Si O O O O O O O O O O Si Si Si O Si O O O Si O O O Si Si O O Si Si Si O Si O Si Si O O Si O Si Si O Hf O O O O O O O Hf Hf O O O Hf Hf O Hf O O O Hf Hf O Hf O O O Hf O O O O O O Hf O O O O Hf O O Hf O Hf Hf O O O O Hf O Hf O O O O O Hf O Hf Hf O Hf Hf O Hf O Hf O O O O O O O Zr Zr Zr O Hg Zr O Zr O O O Hg O O O Zr O", "tags": "1001000100101011101011011101100011011110001100100000001011101111101100002221211212211121211222111111121212112122211111221221121112222212212221221111111111111111111111", "positions_angstrom": [[9.532, 7.539, 16.99], [7.977, 2.748, 6.81], [0.426, 9.484, 7.392], [3.508, 9.637, 12.732], [2.584, 2.646, 5.682], [4.185, 0.449, 6.143], [9.515, 9.741, 5.205], [1.576, 5.814, 9.822], [2.039, 4.202, 7.708], [7.746, 1.691, 8.005], [10.433, 7.398, 11.493], [6.371, 1.012, 7.548], [2.79, 1.028, 9.356], [0.568, 9.525, 5.766], [5.228, 2.325, 12.473], [5.307, 5.134, 9.591], [1.395, 6.654, 11.196], [9.56, 9.828, 8.18], [6.759, 10.183, 10.226], [1.297, 8.131, 5.268], [8.256, 6.109, 10.167], [4.433, 0.885, 9.448], [8.597, 4.931, 5.568], [4.37, 4.918, 13.06], [7.794, 2.299, 9.488], [8.151, 7.095, 16.318], [0.085, 3.268, 6.18], [7.568, 5.379, 12.455], [5.741, 6.396, 10.496], [8.351, 9.051, 7.424], [9.152, 0.88, 8.01], [5.559, 10.349, 6.801], [2.72, 3.205, 12.437], [7.837, 8.101, 11.338], [2.138, 6.81, 7.444], [2.265, 2.33, 10.104], [9.778, 9.063, 9.572], [0.348, 3.629, 11.19], [1.77, 5.763, 12.491], [9.245, 4.48, 8.152], [2.243, 1.184, 7.834], [7.773, 6.522, 7.519], [7.053, 6.576, 11.434], [3.124, 9.265, 11.22], [9.147, 3.828, 6.644], [1.614, 5.299, 5.385], [4.267, 3.553, 12.121], [8.038, 7.598, 5.182], [1.598, 0.23, 5.432], [6.657, 4.666, 8.779], [1.607, 3.85, 6.19], [4.051, 5.562, 8.702], [10.165, 6.702, 6.548], [6.602, 9.758, 5.661], [7.383, 9.733, 11.691], [1.216, 6.734, 6.109], [9.691, -0.19, 14.615], [4.567, 8.968, 10.52], [5.281, 9.976, 9.518], [2.69, 1.112, 6.265], [2.971, 5.673, 13.588], [2.418, 7.848, 11.135], [9.466, 8.595, 11.049], [2.279, 10.243, 10.219], [1.502, 2.588, 11.516], [8.066, 5.465, 8.7], [4.669, 4.016, 10.599], [9.007, 10.007, 11.788], [8.619, 6.443, 6.146], [5.19, 9.317, 8.033], [2.451, 5.576, 8.456], [8.099, 9.102, 5.812], [5.501, 3.491, 21.593], [4.032, 6.991, 22.981], [2.736, 1.744, 23.356], [6.146, 7.204, 12.901], [5.178, 8.741, 23.406], [7.123, 6.956, 17.652], [8.085, 5.644, 15.561], [8.031, 3.492, 21.403], [4.234, 5.318, 19.528], [6.618, 5.241, 21.884], [1.367, 1.744, 21.881], [9.483, 8.694, 19.326], [1.644, 1.816, 19.759], [4.704, 8.711, 15.632], [1.369, 8.743, 21.878], [8.322, 3.478, 19.157], [10.43, 1.741, 23.407], [3.129, 0.101, 19.326], [6.86, 3.665, 17.576], [2.737, 8.746, 23.353], [2.735, 5.247, 23.355], [4.032, -0.009, 22.983], [0.456, 1.737, 18.011], [4.154, 1.927, 19.32], [2.919, 3.671, 19.345], [4.253, 3.776, 17.625], [1.712, 0.065, 17.902], [1.625, 8.669, 19.663], [3.158, 7.394, 16.052], [2.782, 6.993, 21.396], [1.888, 6.961, 17.666], [5.176, 5.24, 23.406], [7.312, 1.428, 16.007], [7.986, 5.244, 23.36], [9.505, 1.696, 19.479], [5.444, 1.93, 17.723], [0.251, 3.494, 21.594], [7.225, 9.914, 17.7], [0.252, 6.993, 21.593], [10.43, 8.743, 23.406], [9.282, 6.992, 22.986], [9.694, 0.04, 17.393], [4.358, 1.944, 15.981], [5.575, 5.328, 18.01], [9.418, 3.057, 17.359], [2.951, 6.967, 19.372], [4.03, 3.49, 22.984], [8.032, -0.007, 21.402], [6.883, 8.668, 19.797], [7.988, 1.745, 23.361], [8.033, 6.992, 21.402], [4.99, 8.724, 13.715], [6.862, 5.281, 19.684], [6.619, 1.743, 21.886], [4.415, 7.143, 17.783], [6.929, 1.675, 19.427], [3.51, 7.172, 13.923], [2.781, -0.007, 21.397], [5.504, -0.007, 21.594], [9.284, -0.009, 22.985], [0.253, -0.007, 21.59], [1.367, 5.244, 21.88], [5.595, 8.782, 18.229], [5.178, 1.742, 23.411], [6.62, 8.742, 21.883], [8.384, -0.056, 19.288], [5.506, 6.992, 21.593], [9.282, 3.492, 22.988], [7.987, 8.745, 23.359], [8.436, 6.92, 19.371], [2.779, 3.493, 21.4], [10.429, 5.243, 23.408], [6.481, 9.964, 12.948], [1.758, 3.323, 17.696], [2.517, 5.062, 15.016], [6.706, 3.697, 14.406], [7.552, 8.251, 15.348], [0.261, 1.327, 14.152], [6.323, 5.548, 14.365], [8.227, -0.343, 15.946], [1.375, 1.871, 15.667], [9.204, 4.304, 12.024], [0.68, 8.712, 17.746], [9.349, 5.216, 19.206], [8.132, 3.245, 15.742], [9.492, 2.823, 14.276], [1.727, 5.275, 19.826], [4.15, 8.795, 19.641], [6.605, 2.288, 11.038], [1.756, 8.69, 15.939], [0.977, 1.276, 12.284], [4.682, 0.013, 17.889], [2.904, 3.189, 16.034], [5.171, 5.711, 15.907]]}, "run_times": ["melt and quench of 2 cells with the learned potential PET-MAD, 64 runs (166 atoms): 2,075 to 6,027 s each on 4 vCPUs (AMD EPYC, Intel Xeon).", "r²SCAN relaxation, 120 runs (166 atoms): 161 to 1,134 s each on 16 vCPUs (AMD EPYC, Intel Xeon).", "HSE06 single point, 3 runs (166 atoms): 475 to 554 s each on 16 vCPUs (AMD EPYC)."]}